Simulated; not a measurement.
{"formula": "Pb3As2Te2S4", "space_group": "R-3m", "property": "spin–orbit splittings at the band edges", "method": {"name": "r²SCAN with spin–orbit coupling", "program": "dft", "known_error": "In our tests on 11 semiconductors with no atom heavier than tellurium, r²SCAN's split-off energies were typically 5% under the measured ones (in Carrier and Wei, arXiv:cond-mat/0403409), while its gaps are usually too narrow, and its spin splittings have had only one test against measurement (Sakano et al., arXiv:1205.3005)."}, "notes": ["The bands, and so the gap, were made self-consistent with spin–orbit coupling, with no atom moved.", "The crystal has an inversion, which with time reversal keeps every level twofold, so no band's spins are split.", "Coordinates of k are in the reciprocal axes of the conventional cell.", "The remaining notes are on the crystal's structure and ground state.", "The ground state's two gaps alone don't show whether spin–orbit coupling has inverted the bands.", "Without spin–orbit coupling, the gap in r²SCAN+rVV10 of a compound of Pb, Bi or Po can be far wider than the real one, as it is in PbTe and Bi₂Te₃.", "With spin–orbit coupling a gap in r²SCAN+rVV10 is usually too narrow, unless the bands are inverted, so it needn't be nearer the real one than the gap without."], "caution": "Some of these results are doubtful; see the notes after them.", "values": {"r²SCAN_gap_without_the_coupling_eV": 0.45, "r²SCAN_gap_with_the_coupling_eV": 0.28, "valence_top_at": "zone-boundary point k = (0, 0, 1.5)", "conduction_bottom_at": "zone-boundary point k = (0, 0, 1.5)", "valence_spin_splitting_meV": 0, "valence_spin_splitting_coefficient_α_eV_Å": 0, "conduction_spin_splitting_meV": 0, "conduction_spin_splitting_coefficient_α_eV_Å": 0}, "structure": {"cell": {"a": 4.052, "c": 60.168}, "sites": [["Pb", "3a", 0, 0, 0], ["Pb", "6c", 0, 0, 0.2739], ["As", "6c", 0, 0, 0.4474], ["Te", "6c", 0, 0, 0.1935], ["S", "6c", 0, 0, 0.0884], ["S", "6c", 0, 0, 0.3629]], "relaxed_in": "r²SCAN+rVV10", "starting_structure": "a calculated one, made by putting other elements into a structure from the Materials Project or the Crystallography Open Database and relaxing it with the learned potential PET-OMat"}, "ground_state": {"method": "r²SCAN+rVV10", "program": "dft", "energy_above_hull_meV_per_atom": 37, "magnetic_order": "none"}, "notes_on_the_results": {"notes": ["In so narrow a gap the coupling may have inverted the bands, which this calculation doesn't check.", "Without the coupling, neither edge is a threefold level that lies clear of the other bands, so no split-off energy is given."]}, "run_times": {"this_property": ["r²SCAN single point (11 atoms, 49 k-points): 8 s on 4 vCPUs (Intel Xeon Platinum 8488C).", "r²SCAN single point (11 atoms, 169 k-points): 12 s on 4 vCPUs (Intel Xeon 6975P-C).", "r²SCAN single point with band energies, 2 runs (11 atoms, 100 k-points): 13 s (bands at 17 k-points) and 26 s (bands at 64 k-points) on 4 vCPUs.", "r²SCAN+SOC single point with band energies (11 atoms, 64 k-points, with a search for the band edges over many further k-points): 17 s on 16 vCPUs (Intel Xeon).", "Together these used 8.5 vCPU-minutes."]}}